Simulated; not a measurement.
{"formula": "RbLiMgPo2", "space_group": "I-4m2", "property": "effective masses", "method": {"name": "r²SCAN+rVV10 without spin–orbit coupling or phonons, as the bare bands' conductivity masses, averaged over each edge's carriers at 300 K", "program": "The DFT code and BoltzTraP2 26.3.1", "known_error": "Without spin–orbit coupling, masses in compounds of Tl, Pb, Bi, Po or At can be far off, and in our tests on two lead chalcogenides were about four times the measured ones or more."}, "notes": ["A carrier's mass is the harmonic mean over directions.", "The distance to the next band is the least at one k-point, among the states within 0.1 eV of the edge.", "Spin–orbit coupling on its heavy atoms can change the masses markedly.", "Coordinates of k are in the reciprocal axes of the conventional cell.", "The remaining notes are on the crystal's structure and ground state.", "Nearly all the compounds of Po from which the hull is built are copies of like elements' compounds, so a missing competing phase is likelier than usual.", "Without spin–orbit coupling, the gap in r²SCAN+rVV10 of a compound of Pb, Bi or Po can be far wider than the real one, as it is in PbTe and Bi₂Te₃.", "With spin–orbit coupling a gap in r²SCAN+rVV10 is usually too narrow, so it needn't be nearer the real one than the gap without."], "values": {"electron_mass_mₑ": 0.16, "electron_masses_by_direction_mₑ": {"in the ab plane": 0.17, "along c": 0.16}, "electron_density_of_states_mass_mₑ": 0.16, "effective_density_of_conduction_states_at_300_K_per_cm3": 1.6e+18, "conduction_bottom_at": "Γ", "distance_to_the_next_conduction_band_eV": 1.01, "hole_mass_mₑ": 0.72, "hole_masses_by_direction_mₑ": {"in the ab plane": 1.7, "along c": 0.33}, "hole_density_of_states_mass_mₑ": 2.2, "effective_density_of_valence_states_at_300_K_per_cm3": 8.4e+19, "valence_top_at": "near k = (0.14, 0.14, 0)", "distance_to_the_next_valence_band_eV": 0.11}, "structure": {"cell": {"a": 4.662, "c": 15.455}, "sites": [["Rb", "2a", 0, 0, 0], ["Li", "2c", 0, 0.5, 0.25], ["Mg", "2d", 0, 0.5, 0.75], ["Po", "4e", 0, 0, 0.3611]], "relaxed_in": "r²SCAN+rVV10", "starting_structure": "a guess, made by putting other elements into another crystal's structure, with its cell estimated from like compounds, by learned potentials and a fit to DFT's volumes"}, "ground_state": {"method": "r²SCAN+rVV10", "program": "dft", "energy_above_hull_meV_per_atom": 0, "magnetic_order": "none"}, "run_times": {"this_property": ["r²SCAN+rVV10 single point with band energies, 2 runs (5 atoms, 75 k-points): 19 s (bands at 1 k-point) and 31 s (bands at 48 k-points) on 4 vCPUs (Intel Xeon).", "r²SCAN+rVV10 single point with band energies, 5 runs (5 atoms, 75 k-points): from 6 s (bands at 193 k-points) to 26 s (bands at 320 k-points) on 16 vCPUs, summing to 75 s.", "BoltzTraP2, band interpolation and Boltzmann transport (5 atoms, 4 bands, 711 irreducible k-points): 24 s on 4 vCPUs (Intel Xeon).", "Together these used 25 vCPU-minutes."]}}